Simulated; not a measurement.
{"material": "amorphous SiO₂/largely crystalline HfO₂ with an oxide layer of 50% Ca and 50% Mg", "family": "dipole layers between amorphous silica and largely crystalline hafnia", "design": {"dopant": "Mg", "codopant": "Ca", "share": 50}, "added_cations_1e14_per_cm2": {"Ca": 3.63, "Mg": 3.63}, "method": "Learned potentials made this structure. NEP89 quenched the two films, and PET-MAD relaxed them, and then, with every mass set to 25 u, melted the middle of the stack at 5000 K, held it at 3200 K for 4.5 ps, cooled it to 1400 K in 9 ps and then to 100 K, and relaxed it. r²SCAN at 500 eV (PAW, Γ point, dipole correction) then relaxed it for up to 12 steps, towards 0.12 eV/Å. Atoms tagged 0 stayed where the potentials put them, and those tagged 2 moved as one body. The undoped stacks' and crystalline oxides' values were calculated beforehand in the DFT code, with the same PAW files. A threshold shift is the vacuum step of a blank, which is the same stack with a layer of HfO₂, less this stack's.", "check_against_measurements": "This method missed its check: for six elements, differences between mean shifts were 0.32 V off, where 0.25 was allowed and predicting no change gives 0.44. That supports a large change's direction, and not its size. The other quantities are unchecked. No measured shift was compared for Ca.", "limits": "There is no silicon channel, gate metal or fixed charge, and the layer was put at the interface by hand. The potentials have no explicit long-range electrostatics. PET-MAD's energies favour large dipoles more than r²SCAN's do, so it probably exaggerates differences between layers. The slab's free faces can set its gap. The melt's height is fixed by an assumed volume for each oxide, which the added thickness mostly repeats.", "note": "This is one small glass. Its step scatters from glass to glass by 0.6 to 1.2 V, depending on the layer, so only the mean of many is a prediction. A state's shares are as the DFT code divides it among the atoms, and another division would give other shares.", "zero_of_the_shifts": "The blank only adds HfO₂ to HfO₂, which should shift nothing, yet its vacuum step lies 0.26 ± 0.05 V from that of the stack with no layer, for an unknown cause. So the zero of these shifts is unsure by about that much, and those from the blank were mostly more negative than the measured ones.", "threshold_shift_of_all_cells_V": {"mean": -0.598, "standard_error": 0.076, "cells": 128, "mean_from_the_stack_with_no_layer": -0.333}, "r2SCAN": {"vacuum_step_hafnia_less_silica_eV": -1.561, "slab_gap_eV": 4.018, "highest_filled_state_shares": {"Si": 0.04, "O": 0.95, "Hf": 0.0, "Ca": 0.02, "Mg": 0.0}, "lowest_empty_state_shares": {"Si": 0.04, "O": 0.48, "Hf": 0.36, "Ca": 0.08, "Mg": 0.04}, "threshold_shift_V": -0.414, "largest_force_left_eV_per_angstrom": 0.05, "dopants": {"Ca": {"effective_coordination_number": 4.88, "oxygen_bond_angstrom": 2.347, "share_of_its_oxygens_on_Si": 0.5, "share_of_its_oxygens_on_Hf": 0.6}, "Mg": {"effective_coordination_number": 3.75, "oxygen_bond_angstrom": 1.979, "share_of_its_oxygens_on_Si": 0.86, "share_of_its_oxygens_on_Hf": 0.29}}, "Si_O_Si_bridges": 40, "oxygens_on_one_Si": 16, "O_O_bonds": 0}, "structure_from_the_learned_potentials": {"cell_angstrom": [10.5, 10.5, 29.0], "elements": "Si Si O O O Si O Si Si O O Si O O Si O O O O O O Si O O Si Si Si Si O O O Si O O O O Si O Si O O O O O Si O O O Si O O Si O Si O O Si O O O Si O Si O O O O O Si O Si O O O O Hf O Hf O Hf O O Hf O Hf Hf O O Hf O O O Hf O Hf O Hf O O O Hf O Hf O Hf Hf O Hf O O O O O O O O O O O O Hf O O O O Hf Hf O O Hf O O O Hf Hf Hf O Hf O O Hf O O O Ca O O O Mg Ca Mg O O O Ca Mg O O Ca Mg", "tags": "0110110001000111101101101011110110011101111111001001001110100000110001002121111122221222211212122111112211122121112121212212121212222122211122111111111111111111", "positions_angstrom": [[5.265, 9.789, 6.554], [7.43, 5.831, 9.527], [3.68, 7.41, 17.211], [4.364, 3.748, 6.959], [8.486, 5.398, 10.682], [0.325, 3.29, 13.15], [2.082, 4.79, 7.61], [4.171, 7.804, 8.568], [0.012, 1.104, 7.281], [5.863, 9.601, 10.901], [4.382, 6.175, 8.287], [0.307, 8.926, 6.29], [2.952, 1.602, 7.764], [8.528, 1.101, 13.633], [9.878, 7.888, 11.536], [8.834, 9.589, 15.995], [4.888, 3.653, 10.954], [5.263, 8.869, 7.932], [9.588, 3.41, 14.344], [5.818, 7.483, 12.453], [6.665, 4.502, 9.08], [5.6, 8.027, 10.932], [1.788, 2.934, 9.488], [0.81, 10.486, 6.393], [7.228, 7.627, 13.314], [8.231, 9.89, 6.526], [8.349, 2.36, 14.576], [4.608, 4.592, 12.209], [6.14, 4.994, 12.798], [0.173, 9.079, 12.281], [0.596, 0.721, 8.779], [5.7, 10.048, 14.261], [10.306, 3.725, 11.649], [3.448, 6.298, 5.918], [4.139, 8.991, 5.628], [8.5, 7.656, 12.315], [2.945, 8.81, 14.439], [7.26, 2.414, 10.744], [2.056, 1.378, 9.097], [2.741, 9.597, 13.022], [9.447, 8.35, 10.054], [7.282, 10.333, 17.802], [6.478, 7.026, 10.026], [6.948, 3.179, 14.618], [10.02, 4.944, 10.644], [8.515, 1.706, 16.107], [1.498, 8.148, 5.498], [10.365, 4.466, 9.086], [7.747, 0.245, 16.266], [6.758, 9.815, 5.868], [2.825, 8.132, 7.709], [6.142, 3.221, 9.997], [8.307, 6.558, 8.379], [2.994, 7.885, 6.101], [4.104, 7.981, 10.184], [2.623, 0.58, 10.419], [5.828, 4.25, 14.204], [8.932, 0.849, 6.918], [7.016, 9.182, 13.808], [9.318, 9.075, 5.6], [3.603, 5.219, 7.179], [0.397, 2.699, 7.171], [4.455, 2.186, 7.566], [5.073, 0.924, 6.729], [4.331, 3.771, 13.692], [0.242, 6.396, 11.357], [5.297, 2.321, 8.965], [10.45, 8.149, 7.708], [1.056, 3.74, 8.279], [3.532, 5.677, 11.899], [9.045, 8.014, 8.537], [8.076, 9.159, 7.959], [2.031, 5.74, 23.442], [5.274, 7.342, 19.403], [9.026, 5.74, 23.438], [9.114, 8.727, 18.012], [4.53, 9.058, 14.863], [3.732, 6.106, 19.395], [1.127, 4.604, 13.654], [7.265, 0.975, 19.505], [9.02, 2.93, 23.498], [2.025, 0.489, 23.448], [0.277, 1.781, 23.076], [0.281, 0.528, 21.492], [9.054, 3.484, 18.209], [9.033, 9.618, 21.978], [9.031, 0.491, 23.45], [0.277, 3.254, 21.69], [3.778, 7.029, 23.074], [6.29, 0.327, 15.577], [4.042, 4.906, 17.788], [5.528, 8.179, 23.501], [5.46, 8.779, 18.104], [5.524, 0.489, 23.434], [1.943, 8.776, 17.787], [7.286, 0.522, 21.492], [2.029, 4.367, 21.971], [0.194, 4.797, 17.813], [2.062, 4.672, 19.717], [0.291, 2.317, 17.79], [5.351, 3.346, 18.36], [5.621, 9.908, 19.769], [9.024, 4.365, 21.972], [7.264, 5.776, 21.492], [0.243, 6.146, 19.309], [3.634, 0.797, 19.379], [9.053, 1.948, 19.655], [5.521, 4.369, 21.975], [2.031, 2.931, 23.499], [8.981, 9.929, 19.747], [2.028, 8.182, 23.5], [0.238, 7.499, 17.44], [2.006, 9.898, 19.745], [5.372, 1.9, 19.753], [7.283, 8.5, 21.689], [9.141, 4.636, 19.843], [5.524, 5.737, 23.453], [5.444, 4.65, 19.843], [3.766, 0.52, 21.487], [0.819, 1.741, 13.108], [5.529, 9.611, 21.971], [5.521, 2.93, 23.499], [2.037, 7.25, 19.281], [3.779, 8.496, 21.681], [7.984, 4.931, 17.29], [3.773, 1.78, 23.068], [1.939, 3.485, 18.04], [3.775, 3.244, 21.673], [3.756, 9.927, 17.854], [7.278, 7.029, 23.076], [0.281, 8.5, 21.679], [0.283, 5.777, 21.487], [7.271, 3.25, 21.68], [0.279, 0.845, 19.377], [0.281, 7.033, 23.07], [2.03, 9.617, 21.973], [3.783, 5.773, 21.49], [3.564, 5.857, 15.921], [3.699, 2.31, 17.822], [1.986, 1.966, 19.61], [7.274, 1.783, 23.07], [9.033, 8.179, 23.502], [2.116, 4.603, 16.211], [7.152, 2.567, 18.133], [0.014, 5.318, 15.587], [7.154, 7.762, 17.484], [9.167, 7.324, 19.452], [1.901, 9.271, 15.618], [4.158, 10.41, 11.6], [7.302, 6.136, 19.327], [1.938, 6.09, 12.719], [5.484, 5.219, 15.51], [7.658, 6.67, 14.5], [0.29, 10.02, 17.846], [7.324, 0.565, 11.802], [1.388, 0.163, 11.945], [2.74, 7.12, 14.398], [5.269, 0.534, 13.098], [10.397, 10.307, 14.487], [7.115, 6.23, 16.211]]}, "structure_after_r2SCAN": {"cell_angstrom": [10.5, 10.5, 29.0], "elements": "Si Si O O O Si O Si Si O O Si O O Si O O O O O O Si O O Si Si Si Si O O O Si O O O O Si O Si O O O O O Si O O O Si O O Si O Si O O Si O O O Si O Si O O O O O Si O Si O O O O Hf O Hf O Hf O O Hf O Hf Hf O O Hf O O O Hf O Hf O Hf O O O Hf O Hf O Hf Hf O Hf O O O O O O O O O O O O Hf O O O O Hf Hf O O Hf O O O Hf Hf Hf O Hf O O Hf O O O Ca O O O Mg Ca Mg O O O Ca Mg O O Ca Mg", "tags": "0110110001000111101101101011110110011101111111001001001110100000110001002121111122221222211212122111112211122121112121212212121212222122211122111111111111111111", "positions_angstrom": [[5.265, 9.789, 6.554], [7.429, 5.83, 9.526], [3.634, 7.558, 17.083], [4.364, 3.748, 6.959], [8.48, 5.408, 10.687], [0.37, 3.351, 13.11], [2.082, 4.79, 7.61], [4.171, 7.804, 8.568], [0.012, 1.104, 7.281], [5.9, 9.611, 10.838], [4.382, 6.175, 8.287], [0.307, 8.926, 6.29], [2.952, 1.602, 7.764], [8.524, 1.219, 13.559], [9.891, 7.936, 11.507], [8.794, 9.713, 15.878], [4.964, 3.56, 11.006], [5.263, 8.869, 7.932], [9.628, 3.508, 14.285], [5.802, 7.557, 12.452], [6.665, 4.502, 9.08], [5.602, 8.045, 10.908], [1.787, 2.932, 9.489], [0.81, 10.486, 6.393], [7.236, 7.732, 13.261], [8.231, 9.89, 6.526], [8.367, 2.485, 14.496], [4.642, 4.602, 12.162], [6.164, 5.068, 12.728], [0.195, 9.108, 12.27], [0.596, 0.721, 8.779], [5.697, 10.161, 14.171], [10.31, 3.745, 11.621], [3.448, 6.298, 5.918], [4.139, 8.991, 5.628], [8.474, 7.756, 12.228], [2.966, 8.898, 14.336], [7.356, 2.396, 10.645], [2.056, 1.378, 9.097], [2.802, 9.658, 12.912], [9.472, 8.399, 10.03], [7.272, 10.504, 17.691], [6.466, 7.012, 10.032], [6.987, 3.331, 14.584], [10.014, 4.966, 10.626], [8.517, 1.829, 16.023], [1.498, 8.148, 5.498], [10.365, 4.466, 9.086], [7.723, 0.383, 16.151], [6.758, 9.815, 5.868], [2.825, 8.132, 7.709], [6.186, 3.196, 9.977], [8.307, 6.558, 8.379], [2.994, 7.885, 6.101], [4.1, 8.001, 10.179], [2.646, 0.592, 10.396], [5.858, 4.389, 14.166], [8.932, 0.849, 6.918], [7.019, 9.285, 13.75], [9.318, 9.075, 5.6], [3.603, 5.219, 7.179], [0.397, 2.699, 7.171], [4.455, 2.186, 7.566], [5.073, 0.924, 6.729], [4.356, 3.887, 13.693], [0.23, 6.431, 11.329], [5.297, 2.321, 8.965], [10.45, 8.149, 7.708], [1.056, 3.74, 8.279], [3.567, 5.663, 11.771], [9.045, 8.014, 8.537], [8.076, 9.159, 7.959], [1.972, 5.944, 23.319], [5.203, 7.528, 19.29], [8.967, 5.944, 23.316], [9.069, 8.902, 17.904], [4.539, 9.166, 14.794], [3.679, 6.277, 19.279], [1.184, 4.671, 13.569], [7.212, 1.158, 19.381], [8.961, 3.134, 23.375], [1.966, 0.693, 23.325], [0.218, 1.985, 22.953], [0.222, 0.732, 21.37], [9.009, 3.656, 18.1], [8.974, 9.823, 21.856], [8.972, 0.695, 23.327], [0.218, 3.458, 21.567], [3.72, 7.234, 22.952], [6.264, 0.475, 15.472], [4.005, 5.073, 17.679], [5.469, 8.384, 23.379], [5.394, 8.944, 17.983], [5.465, 0.693, 23.312], [1.894, 8.93, 17.667], [7.227, 0.726, 21.369], [1.97, 4.571, 21.848], [0.15, 4.959, 17.688], [2.005, 4.855, 19.599], [0.249, 2.479, 17.675], [5.303, 3.517, 18.25], [5.563, 10.099, 19.63], [8.965, 4.569, 21.85], [7.205, 5.98, 21.369], [0.189, 6.316, 19.183], [3.584, 0.976, 19.248], [8.999, 2.13, 19.534], [5.462, 4.574, 21.852], [1.972, 3.136, 23.376], [8.942, 10.116, 19.631], [1.97, 8.386, 23.377], [0.179, 7.657, 17.302], [1.946, 10.087, 19.628], [5.32, 2.088, 19.64], [7.224, 8.704, 21.567], [9.093, 4.824, 19.726], [5.465, 5.942, 23.33], [5.387, 4.836, 19.728], [3.707, 0.724, 21.364], [0.851, 1.795, 13.091], [5.47, 9.815, 21.848], [5.462, 3.134, 23.376], [1.983, 7.424, 19.15], [3.72, 8.7, 21.559], [7.947, 5.116, 17.214], [3.714, 1.984, 22.945], [1.887, 3.644, 17.932], [3.716, 3.448, 21.551], [3.691, 10.091, 17.732], [7.219, 7.233, 22.953], [0.222, 8.704, 21.557], [0.224, 5.981, 21.364], [7.212, 3.454, 21.557], [0.23, 1.019, 19.249], [0.222, 7.238, 22.947], [1.971, 9.822, 21.85], [3.724, 5.977, 21.368], [3.562, 5.98, 15.818], [3.651, 2.478, 17.7], [1.939, 2.147, 19.495], [7.215, 1.987, 22.948], [8.974, 8.384, 23.379], [2.09, 4.771, 16.115], [7.1, 2.741, 18.004], [0.013, 5.504, 15.472], [7.1, 7.944, 17.387], [9.124, 7.502, 19.332], [1.896, 9.374, 15.486], [4.202, 10.466, 11.506], [7.246, 6.323, 19.214], [1.989, 6.146, 12.6], [5.504, 5.378, 15.444], [7.709, 6.776, 14.433], [0.25, 10.191, 17.706], [7.394, 0.559, 11.718], [1.416, 0.192, 11.915], [2.756, 7.217, 14.276], [5.301, 0.627, 12.983], [10.425, 10.449, 14.486], [7.1, 6.414, 16.139]]}, "run_times": ["melt and quench of 2 cells with the learned potential PET-MAD, 64 runs (160 atoms): 2,110 to 10,808 s each on 4 vCPUs (AMD EPYC, Intel Xeon).", "r²SCAN relaxation, 128 runs (160 atoms): 82 to 822 s each on 16 vCPUs (AMD EPYC, Intel Xeon).", "HSE06 single point, 4 runs (160 atoms): 378 to 899 s each on 16 vCPUs (AMD EPYC, Intel Xeon)."]}